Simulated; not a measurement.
{"formula": "CaRuB4", "space_group": "Pbam", "property": "orbital make-up of the electronic states", "method": {"name": "r²SCAN, with Löwdin's projections of the states", "program": "our DFT code", "known_error": "In our tests on 61 crystals, our DFT code and VASP agreed within 0.05 eV on a centre and 1 point on a share nine times in ten, but another choice of orbitals often changes a share by 10 to 60% of itself, and typically moves a centre by 0.1 eV, or by 0.3 for an early metal's d and 0.7 for a metal's p."}, "notes": ["Our DFT code projects the states on free atoms' orbitals, made orthogonal by Löwdin's method, and our own script averages over energy, so counts and shares are approximate.", "A shell's centre is the mean energy of the middle 80% of its filled states, over all its element's atoms, and its marks are the means around their 10% and 90% points. Its count includes its share of the bonds, so a formally empty shell has one too.", "Energies are from the Fermi level, and states are counted down to −12 eV, or −17 for B 2p. A shell may have gaps between its marks, so its centre is a mean and needn't be a level. Weight in a distant band can pull a mark far out, and the centre too.", "Densities of states are of both spins, and are converged to about 5%, except beside narrow peaks and in dips. Those at the Fermi level are averaged over about 0.1 eV, so beside a steep edge they take in its tail.", "The rest of the states lies in shells that aren't named, such as most elements' outer s, or in no orbital, as between the atoms. Most metals' empty p shells aren't projected on, so their neighbours' counts and shares take in part of that weight.", "The empty d shell of Ca is projected on for the shares, and not for the counts.", "The d shell of Ca is wide enough to take in part of the neighbours' states, so its weight at the Fermi level can be too high."], "values": {"filled_shells": {"Ru 4d": {"electrons_per_atom": 7.0, "centre_eV": -3.17, "lower_mark_eV": -6.8, "upper_mark_eV": -0.8}, "B 2p": {"electrons_per_atom": 2.6, "centre_eV": -4.08, "lower_mark_eV": -8.9, "upper_mark_eV": -1.3}}, "states_at_the_fermi_level_per_eV_per_atom": 0.32, "mean_states_per_eV_per_atom_in_ranges_from_the_fermi_level": {"−1.5 to 0 eV": 0.33, "−0.3 to 0 eV": 0.29, "0 to 0.3 eV": 0.28, "0 to 1.5 eV": 0.22}, "shares_at_the_fermi_level_percent": {"Ru 4d": 59, "B 2p": 31, "Ca 3d": 7, "the rest": 3}, "states_at_the_fermi_level_per_eV_per_atom_of_its_element": {"Ca 3d": 0.14, "Ru 4d": 1.15, "B 2p": 0.15}}, "structure": {"cell": {"a": 5.963, "b": 11.548, "c": 3.523}, "sites": [["Ca", "4g", 0.1285, 0.1506, 0], ["Ru", "4g", 0.1337, 0.4131, 0], ["B", "4h", 0.0249, 0.6914, 0.5], ["B", "4h", 0.1124, 0.5468, 0.5], ["B", "4h", 0.1364, 0.9691, 0.5], ["B", "4h", 0.2152, 0.8156, 0.5]], "relaxed_in": "r²SCAN", "starting_structure": "a calculated one from the Alexandria database"}, "ground_state": {"method": "r²SCAN", "program": "our DFT code", "energy_above_hull_meV_per_atom": 27, "magnetic_order": "none"}, "notes_on_the_results": {"notes": ["Within 1.5 eV of the Fermi level the density of states, per eV and atom and averaged over about 0.1 eV, is highest (0.57) at −1.20 eV. Within 1.5 eV of the Fermi level it is lowest (0.096) at −0.40 eV."]}, "run_times": {"this_property": ["Our DFT code, r²SCAN single point with density of states, 2 runs (24 atoms, 180 k-points, 1,254-point k-mesh for the density of states): 30 to 58 s each on 16 vCPUs.", "Of these, the runs added for the analysis of the shells (methods run: r²SCAN) used 15 vCPU-minutes.", "Of these, the runs added for the analysis of the Fermi level (methods run: r²SCAN) used 8.0 vCPU-minutes.", "A calculation may also rest on runs that weren't added for it."]}}